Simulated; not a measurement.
{"formula": "Ag2ZnF4", "space_group": "Pbam", "property": "orbital make-up of the electronic states", "method": {"name": "r²SCAN, with Löwdin's projections of the states", "program": "our DFT code", "known_error": "In our tests on 61 crystals, our DFT code and VASP agreed within 0.05 eV on a centre and 1 point on a share nine times in ten, but another choice of orbitals often changes a share by 10 to 60% of itself, and typically moves a centre by 0.1 eV, or by 0.3 for an early metal's d and 0.7 for a metal's p."}, "notes": ["Our DFT code projects the states on free atoms' orbitals, made orthogonal by Löwdin's method, and our own script averages over energy, so counts and shares are approximate.", "A shell's centre is the mean energy of the middle 80% of its filled states, over all its element's atoms, and its marks are the means around their 10% and 90% points. Its count includes its share of the bonds, so a formally empty shell has one too.", "What a shell has below the lowest energy that is counted, as in the 2s bands of N, O and F, is left out, so its count can be short.", "In our tests against measurement (in arXiv:1505.05245 and arXiv:2007.11150), r²SCAN put the d states of Zn and Cd 1.6 to 3.2 eV too high.", "Energies are from the valence-band top, and states are counted down to −12 eV, or −17 for Zn 3d. A shell may have gaps between its marks, so its centre is a mean and needn't be a level. Weight in a distant band can pull a mark far out, and the centre too.", "The shares of the highest filled and the lowest empty state are means over any states that are degenerate with them. Those within 0.3 eV can differ, since a flatter band nearby can outweigh that state.", "The remaining notes are on the crystal's structure and ground state.", "r²SCAN puts Cu's and Ag's filled d levels too high, so such a compound's gap is typically 1 to 2 eV too narrow, and can close."], "caution": "Some of these results are doubtful; see the notes after them.", "values": {"filled_shells": {"Ag 4d": {"electrons_per_atom": 9.9, "centre_eV": -1.02, "lower_mark_eV": -2.9, "upper_mark_eV": -0.3}, "Zn 3d": {"electrons_per_atom": 10.0, "centre_eV": -4.08, "lower_mark_eV": -5.6, "upper_mark_eV": -2.0}, "F 2p": {"electrons_per_atom": 5.7, "centre_eV": -3.87, "lower_mark_eV": -5.6, "upper_mark_eV": -1.3}}, "shares_within_0.3_eV_of_the_valence_band_top_percent": {"Ag 4d": 74, "F 2p": 24, "Zn 3d": 1, "the rest": 1}, "shares_within_0.3_eV_of_the_conduction_band_bottom_percent": {"Ag 4d": 7, "F 2p": 4, "the rest": 89}, "shares_of_the_highest_filled_state_percent": {"Ag 4d": 68, "F 2p": 31, "Zn 3d": 1}, "shares_of_the_lowest_empty_state_percent": {"Ag 4d": 7, "F 2p": 1, "the rest": 91}}, "structure": {"cell": {"a": 6.201, "b": 9.509, "c": 3.115}, "sites": [["Ag", "4g", 0.0485, 0.343, 0], ["Zn", "2b", 0, 0, 0.5], ["F", "4g", 0.1947, 0.0622, 0], ["F", "4h", 0.15, 0.8157, 0.5]], "relaxed_in": "r²SCAN", "starting_structure": "a calculated one from the Open Quantum Materials Database"}, "ground_state": {"method": "r²SCAN", "program": "our DFT code", "energy_above_hull_meV_per_atom": 0, "magnetic_order": "none"}, "notes_on_the_results": {"notes": ["The rest of the states lies in shells that aren't named, such as most elements' outer s, or in no orbital, as between the atoms. At the conduction-band bottom it is so large that the named shells are a poor description. Most metals' empty p shells aren't projected on, so their neighbours' counts and shares take in part of that weight."]}, "run_times": {"this_property": ["Our DFT code, r²SCAN single point with density of states (14 atoms, 96 k-points, 972-point k-mesh for the density of states): 16 s on 16 vCPUs (AMD EPYC)."]}}